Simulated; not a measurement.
{"formula": "C16H21NOTi", "space_group": "P-1", "property": "Bader charges", "method": {"name": "r²SCAN+rVV10, with Bader's analysis of the density", "program": "our DFT code", "known_error": "In our tests on over 100 crystals, our DFT code's and VASP's mean charges of an element differed by 0.01 e in the median, and by about 0.3 e at most, in perchlorates, where our DFT code's match a calculation with all the electrons."}, "notes": ["Sites are numbered by element in the order of the structure's list, and are given only where an element's atoms differ by 0.05 e or more.", "A Bader charge is not an oxidation state: in a salt it's usually smaller, and in an alloy it also counts how the atoms share the space.", "Our own script averages the atoms' charges, and gives any maximum of the density on a bond between two like atoms of a non-metal or metalloid to those atoms.", "The remaining notes are on the crystal's structure and ground state.", "In a crystal of molecules, the gap in r²SCAN+rVV10 was typically 35 to 45% narrower than by G₀W₀ in our tests."], "values": {"mean_charges_e": {"N": -1.3, "H": 0.03, "Ti": 1.92, "C": -0.01, "O": -1.17}, "charges_of_unlike_sites_e": {"H1": 0.02, "H2": 0.07, "H3": 0.08, "H4": 0.01, "H5": 0.02, "H6": 0.02, "H7": 0.06, "H8": 0.07, "H9": 0.08, "H10": -0.01, "H11": 0.05, "H12": 0.03, "H13": 0.0, "H14": -0.01, "H15": 0.06, "H16": 0.07, "H17": -0.02, "H18": 0.0, "H19": 0.04, "H20": 0.07, "H21": -0.03, "C1": 0.42, "C2": 0.42, "C3": -0.03, "C4": 0.5, "C5": -0.14, "C6": -0.03, "C7": -0.18, "C8": -0.19, "C9": 0.41, "C10": -0.05, "C11": -0.04, "C12": -0.45, "C13": -0.14, "C14": -0.04, "C15": -0.15, "C16": -0.46}, "mean_basin_volumes_Å3": {"N": 13.4, "H": 6.7, "Ti": 8.8, "C": 10.6, "O": 11.2}}, "structure": {"cell": {"a": 8.8, "b": 8.897, "c": 10.054, "alpha": 112.43, "beta": 91.08, "gamma": 104.85}, "sites": [["N", "2i", 0.0136, 0.0223, 0.2794], ["H", "2i", 0.0217, 0.7061, 0.4807], ["H", "2i", 0.0166, 0.5214, 0.8197], ["H", "2i", 0.0972, 0.1641, 0.0281], ["H", "2i", 0.1544, 0.6516, 0.5772], ["H", "2i", 0.1353, 0.8763, 0.8071], ["H", "2i", 0.2112, 0.8477, 0.5584], ["H", "2i", 0.2399, 0.6055, 0.1227], ["H", "2i", 0.2222, 0.6282, 0.3062], ["H", "2i", 0.2348, 0.3903, 0.4939], ["H", "2i", 0.1948, 0.8181, -0.0052], ["H", "2i", 0.3098, 0.6093, 0.847], ["H", "2i", 0.3141, 0.0972, 0.7546], ["H", "2i", 0.3798, 0.0218, 0.4647], ["H", "2i", 0.3485, -0.0203, -0.0262], ["H", "2i", 0.3769, 0.775, 0.2703], ["H", "2i", 0.4134, 0.2883, 0.0783], ["H", "2i", 0.39, 0.8695, 0.0778], ["H", "2i", 0.4553, 0.2423, 0.509], ["H", "2i", 0.4575, 0.398, 0.8156], ["H", "2i", 0.4994, 0.4281, 0.366], ["H", "2i", 0.5175, 0.0963, 0.3608], ["Ti", "2i", 0.2416, 0.0769, 0.2509], ["C", "2i", 0.0024, 0.2602, 0.7698], ["C", "2i", 0.046, 0.8369, 0.7136], ["C", "2i", 0.0809, 0.4285, 0.8045], ["C", "2i", 0.0828, 0.1366, 0.7504], ["C", "2i", 0.1077, 0.2745, 0.2688], ["C", "2i", 0.1124, 0.7558, 0.5742], ["C", "2i", 0.1674, 0.2367, 0.1335], ["C", "2i", 0.2395, 0.3572, 0.3791], ["C", "2i", 0.2551, 0.6955, 0.2357], ["C", "2i", 0.247, 0.4774, 0.8196], ["C", "2i", 0.2487, 0.1889, 0.7678], ["C", "2i", 0.3018, 0.9237, 0.0492], ["C", "2i", 0.3345, 0.299, 0.1602], ["C", "2i", 0.3291, 0.3584, 0.8021], ["C", "2i", 0.3793, 0.3725, 0.3115], ["C", "2i", 0.4154, 0.1176, 0.4197], ["O", "2i", 0.1599, 0.8088, 0.2508]], "relaxed_in": "r²SCAN+rVV10", "starting_structure": "a measured one from the Crystallography Open Database"}, "ground_state": {"method": "r²SCAN+rVV10", "program": "our DFT code", "energy_above_hull_meV_per_atom": 235, "magnetic_order": "none"}, "notes_on_the_results": {"notes": ["The remaining notes are on the crystal's structure and ground state.", "Its volume ends 6% smaller than in the measured structure from which it began. The calculation leaves out thermal and zero-point expansion."]}, "run_times": {"this_property": ["Our DFT code, r²SCAN+rVV10 single point with Bader charges (80 atoms, 72 k-points): 70 s on 16 vCPUs (Intel Xeon)."]}}